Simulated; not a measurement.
{"material": "amorphous SiO₂/largely crystalline HfO₂ with an oxide layer of Ac, at 3.6×10¹⁴ cations/cm²", "family": "thinner and thicker dipole layers between amorphous silica and largely crystalline hafnia", "design": {"dopant": "Ac", "codopant": null, "share": 50, "cations": 4}, "added_cations_1e14_per_cm2": {"Ac": 3.63}, "method": "Learned potentials made this structure. NEP89 quenched the two films, and PET-MAD relaxed them, and then, with every mass set to 25 u, melted the middle of the stack at 5000 K, held it at 3200 K for 4.5 ps, cooled it to 1400 K in 9 ps and then to 100 K, and relaxed it. r²SCAN at 500 eV (PAW, Γ point, dipole correction) then relaxed it for up to 12 steps, towards 0.12 eV/Å. Atoms tagged 0 stayed where the potentials put them, and those tagged 2 moved as one body. The undoped stacks' and crystalline oxides' values were calculated beforehand in the DFT code, with the same PAW files. A threshold shift is the vacuum step of a blank, which is the same stack with a layer of HfO₂, less this stack's. The blank's layer has as many cations as this one. What HSE06 adds to the blank is taken from a blank with eight. No cell was tested for whether bonds still join the silica to the hafnia.", "check_against_measurements": "At this dose the method failed its check. With La, Al and Y, mean shifts from the blank were 0.165 V off, where predicting no shift gives 0.166, though the three came out in the measured order. From the stack with no layer, which wasn't the check's zero, they were 0.05 V off. The measured values were interpolated or scaled from other doses, and the other elements and quantities are unchecked at this one. No measured shift was compared for Ac.", "limits": "There is no silicon channel, gate metal or fixed charge, and the layer was put at the interface by hand. The potentials have no explicit long-range electrostatics. PET-MAD's energies favour large dipoles more than r²SCAN's do, so it probably exaggerates differences between layers. The slab's free faces can set its gap. The melt's height is fixed by an assumed volume for each oxide, which the added thickness mostly repeats.", "note": "This is one small glass. Its step scatters from glass to glass by 0.6 to 1.2 V, depending on the layer, so only the mean of many is a prediction. A state's shares are as the DFT code divides it among the atoms, and another division would give other shares.", "zero_of_the_shifts": "The blank only adds HfO₂ to HfO₂, which should shift nothing, yet its vacuum step lies 0.21 ± 0.05 V from that of the stack with no layer, for an unknown cause. So the zero of these shifts is unsure by about that much, and those from the blank were mostly more negative than the measured ones.", "threshold_shift_of_all_cells_V": {"mean": -0.321, "standard_error": 0.074, "cells": 128, "mean_from_the_stack_with_no_layer": -0.108}, "r2SCAN": {"vacuum_step_hafnia_less_silica_eV": -0.32, "slab_gap_eV": 4.3, "highest_filled_state_shares": {"Si": 0.0, "O": 0.95, "Hf": 0.04, "Ac": 0.0}, "lowest_empty_state_shares": {"Si": 0.15, "O": 0.68, "Hf": 0.09, "Ac": 0.08}, "threshold_shift_V": -1.124, "largest_force_left_eV_per_angstrom": 0.118, "dopants": {"Ac": {"effective_coordination_number": 5.07, "oxygen_bond_angstrom": 2.468, "share_of_its_oxygens_on_Si": 0.53, "share_of_its_oxygens_on_Hf": 0.71}}, "Si_O_Si_bridges": 43, "oxygens_on_one_Si": 10, "O_O_bonds": 0}, "structure_from_the_learned_potentials": {"cell_angstrom": [10.5, 10.5, 28.0], "elements": "Si O O O O O O Si O Si O O Si O Si Si O O O O O O O Si O Si Si Si O Si O O Si O Si O O O Si Si O O O O O O Si Si O O O O O O Si Si O O O O O Si Si O O O O Si O Si O Si Hf O O Hf O O Hf Hf Hf O O Hf O O Hf O O O O O O Hf Hf O O Hf O O O O O O O O Hf O O Hf O O Hf Hf O O Hf O O O O O O Hf O Hf O O O Hf O O O Hf Hf Hf Hf O O O O O Hf Hf O Ac O Ac Ac O O O O Ac", "tags": "1110101010101110100110010101011000111110100101100001110011010011010000012111122211122211212122121112111211122212212212112221211112122121212122221111111111", "positions_angstrom": [[7.225, 4.032, 11.836], [0.664, 10.306, 13.356], [1.786, 5.393, 10.21], [4.388, 4.452, 6.097], [1.708, 7.182, 14.426], [7.135, 4.186, 6.03], [4.879, 1.624, 11.839], [8.097, 5.47, 6.406], [7.358, 2.421, 12.104], [2.338, 1.19, 5.842], [6.42, 1.509, 9.786], [5.652, 2.505, 7.474], [5.479, 7.353, 9.696], [6.904, 6.588, 9.902], [9.886, 4.99, 12.802], [0.326, 8.301, 8.466], [7.682, 8.393, 13.066], [5.387, 7.601, 8.075], [7.51, 8.94, 7.008], [7.057, 10.428, 11.688], [6.673, 7.743, 15.579], [2.685, 3.723, 7.809], [7.8, 0.941, 7.599], [1.443, 3.918, 10.783], [9.202, 10.196, 5.453], [6.413, 1.37, 11.371], [0.176, 9.542, 5.784], [7.029, 8.98, 14.619], [9.549, 5.746, 5.705], [3.395, 1.779, 11.199], [1.796, 8.077, 9.339], [5.148, 8.707, 5.813], [6.307, 1.23, 8.246], [0.181, 9.492, 7.398], [2.278, 10.462, 13.323], [4.036, 6.691, 10.011], [9.778, 8.472, 9.66], [4.06, 6.595, 13.692], [7.329, 5.222, 9.119], [5.132, 10.328, 6.069], [7.827, 10.255, 15.233], [1.743, 5.409, 5.869], [5.978, 4.854, 8.311], [0.199, 3.969, 11.82], [0.517, 6.892, 7.676], [3.416, 1.753, 9.573], [2.448, 6.891, 10.236], [0.481, 6.482, 6.102], [0.49, 7.967, 5.316], [2.345, 2.781, 5.384], [3.814, 0.568, 5.524], [5.622, 8.432, 10.975], [2.191, 7.4, 11.777], [2.7, 3.222, 11.63], [2.765, 4.144, 6.239], [6.256, 7.944, 6.744], [7.735, 4.206, 10.292], [5.784, 4.53, 12.243], [8.501, 5.274, 7.981], [2.554, 0.547, 11.8], [6.557, 0.323, 5.406], [7.849, 10.387, 6.337], [6.372, 9.073, 12.255], [3.091, 9.065, 13.5], [1.267, 0.123, 5.212], [1.1, 2.853, 9.591], [5.297, 0.058, 7.695], [2.272, 2.344, 8.555], [1.971, 1.234, 7.425], [5.749, 4.013, 6.92], [7.004, 6.656, 6.126], [2.804, 7.487, 13.268], [9.942, 2.182, 22.353], [7.108, 0.609, 19.02], [7.079, 3.89, 19.142], [0.484, 5.732, 18.672], [9.887, 7.58, 18.319], [3.544, 3.931, 22.78], [2.102, 7.429, 21.258], [4.693, 5.679, 22.346], [3.081, 3.949, 17.334], [9.442, 7.605, 15.526], [1.97, 9.361, 17.094], [9.941, 5.681, 22.361], [5.942, 5.68, 20.761], [5.984, 0.429, 22.727], [0.385, 2.088, 18.63], [1.812, 4.003, 18.996], [8.793, 7.432, 22.788], [4.696, 7.492, 18.444], [8.796, 0.438, 22.788], [1.83, 0.468, 19.143], [8.794, 3.93, 22.783], [4.691, 9.176, 22.351], [0.719, 9.089, 18.65], [0.692, 9.174, 20.776], [8.318, 4.669, 12.835], [8.333, 3.866, 17.558], [10.393, 4.599, 14.318], [0.736, 3.933, 22.726], [2.666, 3.856, 15.257], [9.884, 0.241, 18.288], [7.082, 5.483, 17.095], [3.22, 9.178, 20.964], [9.796, 3.834, 18.945], [4.458, 5.362, 16.712], [0.292, 6.226, 15.445], [8.472, 2.182, 20.964], [0.736, 0.431, 22.726], [7.358, 7.431, 21.254], [9.552, 2.282, 16.825], [3.544, 7.429, 22.778], [9.943, 9.18, 22.363], [5.672, 5.709, 18.604], [8.471, 9.183, 20.977], [3.216, 5.68, 20.962], [8.166, 0.564, 17.158], [0.699, 2.18, 20.77], [4.532, 4.007, 18.883], [7.006, 2.294, 17.068], [0.69, 5.684, 20.774], [3.223, 2.178, 20.969], [5.985, 3.936, 22.726], [5.656, 2.238, 18.683], [3.545, 0.427, 22.782], [5.831, 9.217, 18.648], [4.737, 9.722, 16.93], [4.551, 0.478, 19.06], [9.601, 5.426, 17.0], [7.359, 0.432, 21.26], [1.768, 7.378, 19.178], [8.47, 5.682, 20.973], [5.984, 7.426, 22.722], [8.171, 7.264, 17.1], [7.356, 3.932, 21.254], [3.237, 0.492, 17.534], [4.691, 2.179, 22.358], [1.731, 2.104, 17.135], [5.945, 2.186, 20.776], [7.127, 7.261, 19.086], [0.735, 7.432, 22.736], [5.945, 9.175, 20.769], [2.106, 3.929, 21.253], [2.108, 0.428, 21.255], [1.648, 5.815, 16.97], [9.928, 8.716, 11.982], [2.746, 0.986, 14.465], [0.877, 2.318, 14.879], [4.764, 4.433, 14.342], [4.258, 2.234, 17.108], [5.674, 9.401, 13.699], [7.56, 9.173, 17.561], [10.168, 6.522, 12.574], [3.676, 7.691, 16.26]]}, "structure_after_r2SCAN": {"cell_angstrom": [10.5, 10.5, 28.0], "elements": "Si O O O O O O Si O Si O O Si O Si Si O O O O O O O Si O Si Si Si O Si O O Si O Si O O O Si Si O O O O O O Si Si O O O O O O Si Si O O O O O Si Si O O O O Si O Si O Si Hf O O Hf O O Hf Hf Hf O O Hf O O Hf O O O O O O Hf Hf O O Hf O O O O O O O O Hf O O Hf O O Hf Hf O O Hf O O O O O O Hf O Hf O O O Hf O O O Hf Hf Hf Hf O O O O O Hf Hf O Ac O Ac Ac O O O O Ac", "tags": "1110101010101110100110010101011000111110100101100001110011010011010000012111122211122211212122121112111211122212212212112221211112122121212122221111111111", "positions_angstrom": [[7.15, 4.023, 11.69], [0.679, 10.327, 13.395], [1.654, 5.436, 10.035], [4.388, 4.452, 6.097], [1.607, 7.373, 14.273], [7.135, 4.186, 6.03], [4.873, 1.696, 11.833], [8.097, 5.47, 6.406], [7.371, 2.437, 12.09], [2.338, 1.19, 5.842], [6.39, 1.59, 9.764], [5.652, 2.505, 7.474], [5.432, 7.302, 9.678], [6.866, 6.546, 9.914], [9.765, 4.902, 12.752], [0.326, 8.301, 8.466], [7.58, 8.355, 12.89], [5.387, 7.601, 8.075], [7.51, 8.94, 7.008], [7.012, 10.442, 11.551], [6.572, 7.746, 15.361], [2.685, 3.723, 7.809], [7.8, 0.941, 7.599], [1.382, 3.981, 10.677], [9.202, 10.196, 5.453], [6.397, 1.407, 11.348], [0.176, 9.542, 5.784], [6.933, 8.987, 14.434], [9.549, 5.746, 5.705], [3.384, 1.926, 11.23], [1.853, 8.12, 9.216], [5.148, 8.707, 5.813], [6.307, 1.23, 8.246], [0.181, 9.492, 7.398], [2.302, 10.449, 13.412], [3.987, 6.63, 9.961], [9.828, 8.433, 9.698], [3.948, 6.578, 13.54], [7.329, 5.211, 9.108], [5.132, 10.328, 6.069], [7.77, 10.268, 14.964], [1.743, 5.409, 5.869], [5.978, 4.854, 8.311], [0.119, 3.993, 11.704], [0.517, 6.892, 7.676], [3.372, 1.74, 9.608], [2.399, 6.896, 10.125], [0.481, 6.482, 6.102], [0.49, 7.967, 5.316], [2.345, 2.781, 5.384], [3.814, 0.568, 5.524], [5.534, 8.462, 10.845], [2.045, 7.356, 11.655], [2.706, 3.411, 11.503], [2.765, 4.144, 6.239], [6.256, 7.944, 6.744], [7.768, 4.12, 10.184], [5.672, 4.472, 11.948], [8.501, 5.274, 7.981], [2.494, 0.873, 12.044], [6.557, 0.323, 5.406], [7.849, 10.387, 6.337], [6.309, 9.093, 12.106], [3.116, 9.078, 13.196], [1.267, 0.123, 5.212], [1.06, 2.851, 9.537], [5.297, 0.058, 7.695], [2.272, 2.344, 8.555], [1.971, 1.234, 7.425], [5.749, 4.013, 6.92], [7.004, 6.656, 6.126], [2.733, 7.506, 13.114], [9.825, 2.209, 22.009], [6.987, 0.651, 18.709], [6.966, 3.923, 18.799], [0.361, 5.781, 18.329], [9.781, 7.631, 18.02], [3.427, 3.957, 22.436], [1.985, 7.456, 20.914], [4.576, 5.706, 22.002], [2.937, 3.954, 17.042], [9.335, 7.691, 15.236], [1.79, 9.405, 16.758], [9.824, 5.708, 22.018], [5.825, 5.707, 20.417], [5.867, 0.456, 22.384], [0.274, 2.11, 18.325], [1.687, 4.04, 18.698], [8.676, 7.459, 22.445], [4.637, 7.511, 18.231], [8.679, 0.465, 22.444], [1.728, 0.511, 18.788], [8.677, 3.956, 22.44], [4.574, 9.203, 22.008], [0.598, 9.14, 18.327], [0.575, 9.201, 20.433], [8.177, 4.821, 12.634], [8.229, 3.893, 17.22], [10.107, 4.407, 14.262], [0.618, 3.959, 22.382], [2.595, 3.81, 14.926], [9.76, 0.267, 18.006], [6.944, 5.452, 16.716], [3.103, 9.205, 20.62], [9.679, 3.873, 18.606], [4.323, 5.374, 16.488], [0.114, 6.268, 15.075], [8.354, 2.209, 20.62], [0.619, 0.458, 22.382], [7.24, 7.458, 20.911], [9.453, 2.282, 16.516], [3.427, 7.456, 22.435], [9.826, 9.207, 22.02], [5.572, 5.687, 18.281], [8.354, 9.21, 20.633], [3.099, 5.706, 20.619], [8.06, 0.582, 16.885], [0.582, 2.207, 20.427], [4.397, 3.998, 18.603], [6.902, 2.308, 16.738], [0.573, 5.711, 20.431], [3.106, 2.205, 20.626], [5.868, 3.963, 22.383], [5.518, 2.259, 18.336], [3.428, 0.454, 22.439], [5.663, 9.29, 18.302], [4.604, 9.688, 16.573], [4.426, 0.514, 18.636], [9.45, 5.52, 16.702], [7.242, 0.459, 20.916], [1.681, 7.407, 18.807], [8.352, 5.709, 20.63], [5.867, 7.453, 22.378], [8.038, 7.266, 16.833], [7.238, 3.959, 20.911], [3.109, 0.526, 17.02], [4.574, 2.206, 22.015], [1.613, 2.184, 16.847], [5.828, 2.213, 20.432], [7.088, 7.182, 18.742], [0.618, 7.458, 22.392], [5.828, 9.202, 20.426], [1.989, 3.956, 20.91], [1.991, 0.455, 20.912], [1.497, 5.767, 16.611], [9.942, 8.678, 12.101], [2.738, 0.724, 14.753], [0.727, 2.258, 14.637], [4.746, 4.418, 14.185], [4.168, 2.303, 16.739], [5.607, 9.466, 13.52], [7.43, 9.204, 17.294], [10.202, 6.425, 12.832], [3.428, 7.628, 16.14]]}, "run_times": ["melt and quench of 2 cells with the learned potential PET-MAD, 64 runs (154 atoms): 1,925 to 4,629 s each on 4 vCPUs (AMD EPYC, Intel Xeon).", "r²SCAN relaxation, 128 runs (154 atoms): 229 to 1,231 s each on 16 vCPUs (AMD EPYC, Intel Xeon).", "HSE06 single point, 4 runs (154 atoms): 626 to 1,275 s each on 16 vCPUs (AMD EPYC)."]}